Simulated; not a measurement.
{"series": "Core levels after adsorption of Cl2 on bare oxides", "what_changes": "the oxide", "about": "These values are gathered from the members' own records, and the series may have further members that aren't given here. A pair of members is compared in the methods that have both. The methods disagree on it if two put it in opposite orders, each by more than any stated margin, and it's otherwise too close to tell if one is within that margin. Signs are counted likewise. A percentage is null where the mean size is within the margin. Agreement between methods doesn't show that they're right.", "quantities": [{"quantity": "shift from the substrate's own line, of a surface atom that the species has changed, in eV", "methods_and_checks": ["Plane-wave PAW DFT in VASP 6.6.1, as the difference of total energies with and without a core hole, corrected on a surface for the hole's periodic images. Each functional takes the same structure, which r²SCAN+rVV10 in our DFT code relaxed, mostly from a learned potential's proposal. Each element's binding energies are tied to one measured line, so the functionals' agreement on their size shows little, and it's their changes between members that test them. The runs have a frozen core, and on our test molecules r²SCAN's 2p shifts of Al, Si, P and S were on average 6 to 7% larger than all-electron PySCF's, by up to 0.6 eV, and some metals' were off by as large a share or more. A small shift whose initial- and final-state parts nearly cancel can be off by a larger one. A member with unlike atoms of an element gives the sort that its note names. Unless the quantity names an element, that atom can be of another element from one member to the next, as the one that binds comes first. Outside metals each face has its own zero, its vacuum level, so a change of binding energy between faces includes that of their potentials, and spectra wouldn't show it as it stands. Members can differ in their site and coverage, and their own records have the known errors."], "members": [{"member": "bare α-Al₂O₃(0001)", "note": "2p3/2 of surface Al bonded to 3 O, and to Cl of the species; its sort is unchecked against measurements", "r²SCAN": 0.22, "HSE06": 0.31, "PBEsol": 0.29}, {"member": "bare anatase TiO₂(101)", "note": "2p3/2 of surface Ti bonded to 5 O, and to Cl of the species; its sort is unchecked against measurements", "r²SCAN": -0.11, "HSE06": -0.16, "PBEsol": -0.1}, {"member": "bare monoclinic ZrO₂(-111)", "note": "3d5/2 of surface Zr bonded to 6 O, and to Cl of the species; its sort is unchecked against measurements", "r²SCAN": 0.01, "HSE06": 0.02, "PBEsol": -0.01}, {"member": "bare monoclinic HfO₂(-111)", "note": "4f7/2 of surface Hf bonded to 6 O, and to Cl of the species; its sort is unchecked against measurements", "r²SCAN": 0.06, "HSE06": 0.07, "PBEsol": 0.04}], "agreement": {"margin": 0.1, "all methods": {"on_each_member's_sign": {"agree": 1, "disagree": 0, "too_close_to_tell": 3}, "on_each_pair's_order": {"agree": 4, "disagree": 0, "too_close_to_tell": 2}}, "HSE06 against r²SCAN": {"on_each_member's_sign": {"agree": 2, "disagree": 0, "too_close_to_tell": 2}, "on_each_pair's_order": {"agree": 5, "disagree": 0, "too_close_to_tell": 1}, "mean_difference": 0.015, "mean_absolute_difference_as_percent_of_the_mean_size": null, "mean_absolute_difference_in_changes_between_members_as_percent_of_their_mean_size": 40.4}, "PBEsol against r²SCAN": {"on_each_member's_sign": {"agree": 1, "disagree": 0, "too_close_to_tell": 3}, "on_each_pair's_order": {"agree": 4, "disagree": 0, "too_close_to_tell": 2}, "mean_difference": 0.01, "mean_absolute_difference_as_percent_of_the_mean_size": null, "mean_absolute_difference_in_changes_between_members_as_percent_of_their_mean_size": 28.8}}}, {"quantity": "Cl 2p3/2 binding energy from the clean face's vacuum level, in eV", "methods_and_checks": ["Plane-wave PAW DFT in VASP 6.6.1, as the difference of total energies with and without a core hole, corrected on a surface for the hole's periodic images. Each functional takes the same structure, which r²SCAN+rVV10 in our DFT code relaxed, mostly from a learned potential's proposal. Each element's binding energies are tied to one measured line, so the functionals' agreement on their size shows little, and it's their changes between members that test them. The runs have a frozen core, and on our test molecules r²SCAN's 2p shifts of Al, Si, P and S were on average 6 to 7% larger than all-electron PySCF's, by up to 0.6 eV, and some metals' were off by as large a share or more. A small shift whose initial- and final-state parts nearly cancel can be off by a larger one. A member with unlike atoms of an element gives the sort that its note names. Unless the quantity names an element, that atom can be of another element from one member to the next, as the one that binds comes first. Outside metals each face has its own zero, its vacuum level, so a change of binding energy between faces includes that of their potentials, and spectra wouldn't show it as it stands. Members can differ in their site and coverage, and their own records have the known errors."], "members": [{"member": "bare anatase TiO₂(101)", "note": "2p3/2 of Cl in Cl2, bonded to Cl, and to Ti of the surface; its own record has a doubt; its sort is unchecked against measurements. Its energy was slow to settle, probably as electrons drifted into a level that the hole pulls down, so every functional's value may include some or all of that transfer.", "PBEsol": 206.68}, {"member": "bare monoclinic ZrO₂(-111)", "note": "2p3/2 of Cl in Cl2, bonded to Cl, and to Zr of the surface; its own record has a doubt; its sort is unchecked against measurements. Its energy was slow to settle, probably as electrons drifted into a level that the hole pulls down, so every functional's value may include some or all of that transfer.", "r²SCAN": 206.09, "HSE06": 206.47, "PBEsol": 206.05}, {"member": "bare monoclinic HfO₂(-111)", "note": "2p3/2 of Cl in Cl2, bonded to Cl, and to Hf of the surface; its own record has a doubt; its sort is unchecked against measurements. Its energy was slow to settle, probably as electrons drifted into a level that the hole pulls down, so every functional's value may include some or all of that transfer.", "r²SCAN": 206.32, "HSE06": 206.71, "PBEsol": 206.29}]}, {"quantity": "shift from free Cl2's Cl bonded to Cl, in eV", "methods_and_checks": ["Plane-wave PAW DFT in VASP 6.6.1, as the difference of total energies with and without a core hole, corrected on a surface for the hole's periodic images. Each functional takes the same structure, which r²SCAN+rVV10 in our DFT code relaxed, mostly from a learned potential's proposal. Each element's binding energies are tied to one measured line, so the functionals' agreement on their size shows little, and it's their changes between members that test them. The runs have a frozen core, and on our test molecules r²SCAN's 2p shifts of Al, Si, P and S were on average 6 to 7% larger than all-electron PySCF's, by up to 0.6 eV, and some metals' were off by as large a share or more. A small shift whose initial- and final-state parts nearly cancel can be off by a larger one. A member with unlike atoms of an element gives the sort that its note names. Unless the quantity names an element, that atom can be of another element from one member to the next, as the one that binds comes first. Outside metals each face has its own zero, its vacuum level, so a change of binding energy between faces includes that of their potentials, and spectra wouldn't show it as it stands. Members can differ in their site and coverage, and their own records have the known errors."], "members": [{"member": "bare anatase TiO₂(101)", "note": "2p3/2 of Cl in Cl2, bonded to Cl, and to Ti of the surface; counted from free Cl2's Cl bonded to Cl; its own record has a doubt; its sort is unchecked against measurements. Its energy was slow to settle, probably as electrons drifted into a level that the hole pulls down, so every functional's value may include some or all of that transfer.", "PBEsol": -1.23}, {"member": "bare monoclinic ZrO₂(-111)", "note": "2p3/2 of Cl in Cl2, bonded to Cl, and to Zr of the surface; counted from free Cl2's Cl bonded to Cl; its own record has a doubt; its sort is unchecked against measurements. Its energy was slow to settle, probably as electrons drifted into a level that the hole pulls down, so every functional's value may include some or all of that transfer.", "r²SCAN": -1.83, "HSE06": -1.42, "PBEsol": -1.86}, {"member": "bare monoclinic HfO₂(-111)", "note": "2p3/2 of Cl in Cl2, bonded to Cl, and to Hf of the surface; counted from free Cl2's Cl bonded to Cl; its own record has a doubt; its sort is unchecked against measurements. Its energy was slow to settle, probably as electrons drifted into a level that the hole pulls down, so every functional's value may include some or all of that transfer.", "r²SCAN": -1.6, "HSE06": -1.19, "PBEsol": -1.61}]}]}